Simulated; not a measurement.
{"formula": "RbCuAsCl6", "space_group": "C2", "property": "Bader charges", "method": {"name": "r²SCAN+U+rVV10 (U = 3 eV on Cu), with Bader's analysis of the density", "program": "our DFT code", "known_error": "In our tests on over 100 crystals, our DFT code's and VASP's mean charges of an element differed by 0.01 e in the median, and by about 0.3 e at most, in perchlorates, where our DFT code's match a calculation with all the electrons."}, "notes": ["A Bader charge is not an oxidation state: in a salt it's usually smaller, and in an alloy it also counts how the atoms share the space.", "Our own script averages the atoms' charges, and gives any maximum of the density on a bond between two like atoms of a non-metal or metalloid to those atoms.", "The remaining notes are on the crystal's structure and ground state.", "In our tests on five chlorides and bromides, the gap in r²SCAN with a U was up to 1.5 eV too narrow.", "r²SCAN+U+rVV10 can choose the wrong magnetic order, or give one to a crystal that really has none."], "caution": "The crystal's structure or ground state is in some doubt; see the notes after the results.", "values": {"mean_charges_e": {"Rb": 0.89, "Cu": 1.06, "As": 1.39, "Cl": -0.55}, "mean_basin_volumes_Å3": {"Rb": 28.9, "Cu": 10.9, "As": 14.4, "Cl": 31.4}}, "structure": {"cell": {"a": 6.522, "b": 11.162, "c": 7.022, "beta": 90.52}, "sites": [["Rb", "2a", 0, 0, 0], ["Cu", "2b", 0, 0.3221, 0.5], ["As", "2b", 0, 0.6701, 0.5], ["Cl", "4c", 0.1431, 0.5202, 0.3143], ["Cl", "4c", 0.199, 0.2022, 0.2785], ["Cl", "4c", 0.2324, 0.8275, 0.2974]], "relaxed_in": "r²SCAN+U+rVV10 (U = 3 eV on Cu)", "starting_structure": "a calculated one from the Alexandria database"}, "ground_state": {"method": "r²SCAN+U+rVV10", "program": "our DFT code", "energy_above_hull_meV_per_atom": 84, "magnetic_order": "ferromagnetic", "kind_of_order_is_decided_in_this_method": false}, "notes_on_the_results": {"notes": ["The basins leave out 5% of the cell, where the density is under 0.001 electrons per bohr³.", "The remaining notes are on the crystal's structure and ground state.", "The crystal's relaxation moved far from the starting structure.", "The magnetic order is undecided, since the lowest states are too close to rank with confidence."]}, "run_times": {"this_property": ["Our DFT code, r²SCAN+U+rVV10 single point with Bader charges (9 atoms, 192 k-points, spin-polarised): 54 s on 16 vCPUs (Intel Xeon)."]}}